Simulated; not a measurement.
{"formula": "Ba6Bi2AsN", "space_group": "P2_1/c", "property": "band gap under pressure", "method": {"name": "r²SCAN+rVV10, from cells of slightly less and more volume with the shape and atoms relaxed, at 0 K", "program": "dft", "known_error": "In our tests of r²SCAN on nine mostly stiff crystals without moments, the gap's dE/d ln V was on average 1.0 eV from the measured one and its dE/dP 7 meV per GPa, though a soft crystal's error per GPa can be many times that."}, "notes": ["The slopes leave out spin–orbit coupling, which can change them."], "caution": "Some of these results are doubtful; see the notes after them.", "structure": {"cell": {"a": 8.05, "b": 8.342, "c": 14.088, "beta": 124.58}, "sites": [["Ba", "4e", 0.188, 0.024, 0.2671], ["Ba", "4e", 0.2586, 0.6859, 0.0412], ["Ba", "4e", 0.3601, 0.2175, 0.0433], ["Bi", "4e", 0.2657, 0.0538, 0.7505], ["As", "2a", 0, 0, 0], ["N", "2d", 0.5, 0, 0.5]], "relaxed_in": "r²SCAN+rVV10", "starting_structure": "a calculated one from the Alexandria database"}, "values": {"gap_slope_with_pressure_meV_per_GPa": null, "gap_slope_with_log_volume_eV": null, "least_direct_gap_slope_with_log_volume_eV": null, "hydrostatic_bulk_modulus_GPa": 32.3}, "ground_state": {"method": "r²SCAN+rVV10", "program": "dft", "energy_above_hull_meV_per_atom": 80, "band_gap_eV": 0.85, "band_gap_with_spin_orbit_eV": 0.85, "magnetic_order": "none"}, "notes_on_the_results": {"notes": ["With 2% less and more volume (steps of 0.02 in ln V), and the shape and atoms relaxed, the pressure changes by +0.67 and −0.62 GPa, which is a bulk modulus of 32.3 GPa. Each 1% of volume changes a by 0.37%, b by 0.35% and c by 0.31%, and the angles too.", "The r²SCAN+rVV10 gap changes by +21 meV when squeezed and by −31 meV when stretched. Those make no single slope. The squeezed side alone gives a dE/d ln V of −1.04 eV and the stretched side −1.53, and neither counts as a result.", "The least direct gap changes by +21 meV when squeezed and by −31 meV when stretched. Those make no single slope. The squeezed side alone gives a dE/d ln V of −1.04 eV and the stretched side −1.53, and neither counts as a result.", "The remaining notes are on the crystal's structure and ground state.", "Spin–orbit coupling narrows the gap in r²SCAN+rVV10 little, if at all. In our tests on such compounds of Pb, Bi or Po, that gap was typically 20 to 30% narrower than HSE06's, which may itself be too wide."]}, "run_times": {"this_property": ["r²SCAN+rVV10 relaxation in a fixed cell, 7 runs (20 atoms, 60 k-points): from 13 s (1 step) to 2.3 min (4 steps) on 16 vCPUs, summing to 7.0 min.", "r²SCAN+rVV10 single point with band energies, 3 runs (20 atoms, 36 k-points, bands at 21 k-points): 32 to 36 s each on 16 vCPUs (Intel Xeon), summing to 1.7 min.", "Together these used 2.3 vCPU-hours."]}}